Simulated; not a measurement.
{"formula": "Gd2CuO4", "space_group": "I4/mmm", "property": "dielectric response", "method": {"name": "PBEsol perturbation theory, at 0 K", "program": "dft", "known_error": "In our tests of PBEsol on magnetic insulators, nearly all with a U, the electronic permittivity was typically 17% above the measured one (17 crystals, whose mean errors ran from 5 to 40%), and the static one typically 15% off, mostly too high, and at worst by about 43% (19, many measured at room temperature)."}, "notes": ["HSE06, or a U, can also open a gap in a crystal that is really a metal, and an insulator's response then doesn't apply to it.", "The remaining notes are on the crystal's structure and ground state.", "A real form can lie above another if it is made at high pressure or temperature. DFT can also misrank two forms, as r²SCAN puts rutile above anatase, and hcp Co above bcc.", "Without a U, r²SCAN can turn an insulating oxide or halide with moments into a metal.", "r²SCAN can choose the wrong magnetic order in a metal."], "caution": "Some of these results are doubtful; see the notes after them.", "structure": {"cell": {"a": 3.878, "c": 11.874}, "sites": [["Gd", "4e", 0, 0, 0.3499], ["Cu", "2a", 0, 0, 0], ["O", "4c", 0, 0.5, 0], ["O", "4d", 0, 0.5, 0.25]], "relaxed_in": "r²SCAN", "starting_structure": "a calculated one from the Materials Project"}, "values": {"static_permittivity": null, "electronic_permittivity": null, "ionic_permittivity": null, "refractive_index": null, "principal_refractive_indices": null, "birefringence": null, "reflectance_below_the_gap": null, "electronic_polarisability_Å3_per_formula_unit": null, "static_permittivity_tensor": null, "electronic_permittivity_tensor": null, "born_charges_e": null, "infrared_active_frequencies_cm-1": null, "permittivity_that_each_adds": null, "other_optical_frequencies_cm-1": null, "highest_polar_longitudinal_frequency_cm-1": null}, "ground_state": {"method": "r²SCAN", "program": "dft", "energy_above_hull_meV_per_atom": 9, "magnetic_order": "antiferromagnetic"}, "notes_on_the_results": {"notes": ["No permittivity is given. Perturbation theory here doesn't take r²SCAN with spin, so the crystal was relaxed again in PBEsol. These results are for that crystal, and the structure that is given is the one from which it began. The new cell is 2.1% smaller. In PBEsol the crystal has no gap, so it screens a steady field completely.", "The crystal has no gap in r²SCAN, and a separate run found one of 0.39 eV in HSE06. That gap is from a start with the d or f orbitals filled another way, which ends 39 meV per atom below the usual start, with no atom moved. A run from such a start needn't keep the magnetic order.", "The remaining notes are on the crystal's structure and ground state.", "Another structure of this formula, one from the Materials Project in space group Cmce, lies 9 meV per atom below the crystal."]}, "run_times": {"this_property": ["PBEsol single point, 2 runs (7 atoms, spin-polarised): 10 s (100 k-points) and 56 s (972 k-points) on 4 vCPUs (AMD EPYC).", "PBEsol relaxation (7 atoms, 400 k-points, spin-polarised, 5 steps): 1.8 min on 4 vCPUs (AMD EPYC).", "PBEsol single point with band energies (7 atoms, 972 k-points, bands at 210 k-points, spin-polarised): 1.7 min on 4 vCPUs (AMD EPYC).", "Together these used 18 vCPU-minutes."]}}